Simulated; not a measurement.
{"formula": "BaIn2O4", "space_group": "P2_1/c", "property": "point defect", "of": {"defect": "La on Ba's site", "site": ["Ba", "4e", 0.2461, 0.7436, 0.3092]}, "method": {"name": "HSE06 supercell at one k-point, with the atoms relaxed from where r²SCAN left them after a search in PBEsol, and corrected for its size, with r²SCAN's changes of energy in a larger supercell of 224 atoms", "program": "VASP 6.6.1, with our DFT code for the band gap and the permittivities, and pydefect 0.10.1 for the correction", "known_error": "Twenty donors' levels were 0.13 eV from measured ones on average, but the eight deeper than 0.1 eV were 0.3 off and the worst 1.2; those tests had no larger supercell and no relaxation in the hybrid."}, "notes": ["Only the nearest neighbours are listed, so longer bonds may be left out. An element's sites are numbered in the order in which the structure lists them.", "The remaining notes are on the crystal's structure and ground state.", "The gap of an oxide of Zn, Cd, In or tetravalent Sn in r²SCAN is often half the real one."], "caution": "Some of these results are doubtful; see the notes after them.", "values": {"host_band_gap_eV": 2.78, "stable_charges": [1, 0], "transition_levels": [{"charges": "+1/0", "above_valence_band_eV": 2.78, "below_conduction_band_eV": 0.0, "kind": "shallow donor"}]}, "structure": {"cell": {"a": 10.424, "b": 5.847, "c": 14.478, "beta": 110.06}, "sites": [["Ba", "4e", 0.0799, 0.2438, 0.4384], ["Ba", "4e", 0.2461, 0.7436, 0.3092], ["In", "4e", 0.0821, 0.2433, 0.1864], ["In", "4e", 0.2729, 0.7496, 0.5701], ["In", "4e", 0.3784, 0.2457, 0.6929], ["In", "4e", 0.4445, 0.2462, 0.4462], ["O", "4e", 0.0089, 0.0175, 0.2677], ["O", "4e", 0.0914, 0.6948, 0.4463], ["O", "4e", 0.1881, 0.0419, 0.6149], ["O", "4e", 0.2155, 0.5069, 0.6543], ["O", "4e", 0.2833, 0.2025, 0.8168], ["O", "4e", 0.367, 0.5755, 0.9803], ["O", "4e", 0.419, 0.0523, 0.065], ["O", "4e", 0.4614, 0.5958, 0.1917]], "relaxed_in": "r²SCAN", "starting_structure": "a calculated one from the Materials Project"}, "ground_state": {"method": "r²SCAN", "program": "our DFT code", "energy_above_hull_meV_per_atom": 20, "magnetic_order": "none"}, "notes_on_the_results": {"notes": ["Charges from +1 to −1 were calculated, in a supercell of 112 atoms whose images lie 11.7 Å apart. There, at one mean-value k-point, away from Γ, VASP relaxed 31 defect structures with PBEsol, and then, with r²SCAN, the best at each charge that the defect held. A relaxation stops, often at its first step in the second functional, once it is predicted to gain under 4 meV more in the first or 8 meV in the second, and that gain is counted. One that runs out of steps may have up to 50 meV left. The size correction (after Kumagai and Oba) uses a static permittivity of 16 to 33 by axis. Each of two sites of Ba had its own search through the charges. The numbers here are for the site Ba2, on which the defect costs least in r²SCAN, to within 0.05 eV, at a charge of +1.", "VASP then relaxed the perfect cell and two of the defect's structures in HSE06, on the same lattice. The perfect cell's atoms moved by up to 0.03 Å, which gained 0.05 eV, and the defect's structures were given the same moves beforehand. The valence-band top is the perfect cell's highest level, moved by r²SCAN's step from its k-point to the true top. The gap of 2.78 eV is HSE06's by our DFT code on r²SCAN's structure, plus the 0.07 eV by which relaxing widened it at the cell's k-point.", "With r²SCAN, VASP also relaxed the states that are stable or nearly so in a larger supercell, of 224 atoms whose images lie 14.7 Å apart, and corrected them likewise. That changed their energies by 0.00 eV at +1. HSE06 wasn't run in that cell, and its energies at those charges are given the same changes.", "As the Fermi level rises through the gap, the defect's charge goes from +1 to 0. (+1/0) is shallow: no deeper state of its electron was found, and a hydrogen-like model with a calculated band mass of 0.29 free-electron masses binds it by under 0.01 eV. No negative state was found to be stable in the gap.", "Counting from the valence-band top, the study from r²SCAN's energies, in HSE06's gap of 2.71 eV on r²SCAN's structure, has (+1/0) shallow, under 0.01 eV from the conduction-band bottom by a hydrogen-like model.", "At a charge of +1, it has 6 O at 2.42 to 2.58 Å, where Ba had 6 O at 2.58 to 2.97 Å.", "In HSE06 some of the charge is in a band at a charge of 0, so that state is left out.", "The defect's own relaxation in HSE06 gained 0.02 eV at +1.", "Where La has a partly filled d or f shell, its levels are less sure, since its starting structures and spins come from semilocal functionals, and a hybrid too can misplace such a shell. At a charge of −1 the extra electrons spread widely from each of the search's usual starting structures that settled in PBEsol, whose conduction band lies too low. So four distorted starting structures were relaxed again at a k-point where that band lies 0.71 eV higher. None gave a settled structure with those electrons localised in the gap. A DX centre isn't ruled out.", "The levels on the other site are only for information, and are from r²SCAN's energies in the first supercell, counted from HSE06's valence-band top. On Ba1 it costs 0.45 eV more in mid-gap, and has (+1/0) shallow, under 0.01 eV from the conduction-band bottom by a hydrogen-like model.", "These further numbers aren't settled. A state at a charge of 0 isn't counted, since some of the charge is in a band. If it is counted, then by HSE06's own states, at +1 and 0, (+1/0) lies 0.44 eV inside the conduction band. The energy of so spread an electron depends on the cell. At its one k-point, the perfect crystal's lowest empty level lies 0.63 eV above the conduction-band bottom, and the electron gains up to 0.08 eV by exchange with itself.", "A shallow level's depth isn't the hybrid's own, since the model takes its mass and permittivity from the study in r²SCAN. HSE06 often makes so wide a gap too narrow, by a few tenths of an eV or, in the widest, by over 2 eV, so levels may lie further from one edge or both than is given, and one just inside the true gap may be missed.", "The remaining notes are on the crystal's structure and ground state.", "The crystal lies 20 meV per atom above another structure of this formula, one from OQMD in space group P2_1/m."]}, "run_times": {"this_property": ["Our DFT code, r²SCAN single point (56 atoms, 12 k-points): 59 s on 4 vCPUs (Intel Xeon Platinum 8124M).", "Our DFT code, HSE06 single point with band energies (56 atoms, 12 k-points, bands at 7 k-points): 13 min on 32 vCPUs (Intel Xeon).", "Our DFT code, r²SCAN single point with band energies (56 atoms, 30 k-points, bands at 4 k-points): 38 s on 4 vCPUs (Intel Xeon 6975P-C).", "Our DFT code, r²SCAN DFPT Γ-point phonons, permittivity and Born charges with their ground state (56 atoms, 18 k-points, further k-points of its own for the field's response): 10 min on 16 vCPUs (AMD EPYC).", "pydefect, finite-size charge corrections, 31 runs: 2 to 4 s each on 4 vCPUs, summing to 70 s.", "Its runs, timed or not, include those on the perfect crystal, and the semilocal search for the defect's structures."]}}